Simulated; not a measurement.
{"formula": "Cs4AuI2Br", "space_group": "P2/m", "property": "Mössbauer parameters", "of": {"nucleus": "197Au"}, "method": {"name": "r²SCAN+rVV10", "program": "dft", "known_error": "Those of linear gold(I) were 11 to 38% too small, and those of square-planar gold(III) up to 1.9 mm/s off, most of all where the measured one is near zero."}, "notes": ["Spin–orbit coupling is left out, which can move the gradients at and beside Au and I. In our tests it moved some heavy elements' by next to nothing, and Bi's in Bi₂Se₃ by over half.", "The line was fitted to shifts from −1.47 to +2.45 mm/s, so one outside that range may be further off.", "The remaining notes are on the crystal's structure and ground state.", "In our tests on compounds of Rh, Ir, Pd, Pt or Au with oxygen or a halogen, the gap in r²SCAN+rVV10 was typically 30 to 50% narrower than HSE06's, which may itself be too wide."], "structure": {"cell": {"a": 9.104, "b": 5.25, "c": 9.084, "beta": 109.45}, "sites": [["Cs", "2m", 0.2557, 0, 0.7687], ["Cs", "2n", 0.2436, 0.5, 0.2314], ["Au", "1a", 0, 0, 0], ["I", "1f", 0, 0.5, 0.5], ["I", "1g", 0.5, 0, 0.5], ["Br", "1e", 0.5, 0.5, 0]], "relaxed_in": "r²SCAN+rVV10", "starting_structure": "a calculated one from the Alexandria database"}, "values": {"sites": {"Au": {"isomer_shift_mm_per_s": null, "quadrupole_splitting_mm_per_s": -0.13, "Vzz_1e21_V_per_m2": -1.26, "asymmetry": 0.05, "Vzz_axis": "at 56° to its shortest bond (to Cs)"}}}, "ground_state": {"method": "r²SCAN+rVV10", "program": "dft", "energy_above_hull_meV_per_atom": 63, "magnetic_order": "none"}, "notes_on_the_results": {"notes": ["The parameters are for atoms at rest. Velocities are for the γ ray of 77.3 keV. The splitting has the sign of eQVzz, for the ground level's tabulated quadrupole moment Q of +547 mb (Stone, IAEA, INDC(NDS)-0833, 2021).", "At Au the isomer shift comes out as +8.63 mm/s.", "By Löwdin's projections in the DFT code, Au's d orbitals hold 9.84 electrons, and dxy + dx²−y² − (dxz + dyz)/2 − dz² is −0.01, with z along the axis of Vzz. These counts move charge from anions to cations, so they compare only between sites with like neighbours, and to about 0.03 electron. A positive imbalance makes Vzz more positive, but uneven p orbitals, which aren't counted, often outweigh it.", "The isomer shift is against a source in Pt, from the density at the nucleus by a straight line that is fitted to the measured shifts of 12 sites. It misses those by nearly a fifth of their range, so the shift isn't given as a value."]}, "run_times": {"this_property": ["r²SCAN+rVV10 single point with electric field gradients (8 atoms, 96 k-points): 26 s on 4 vCPUs (Intel Xeon).", "r²SCAN+rVV10 single point (8 atoms, 96 k-points): 57 s on 4 vCPUs (Intel Xeon).", "Together these used 5.5 vCPU-minutes."]}}